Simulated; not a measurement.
{"title": "Selective deposition: binding and first reactions of MeSO₃H [methanesulfonic acid] on amorphous Si₃N₄ with 4.3 NH₂ and 4.3 NH per nm²", "notation": "A star marks what is bound to the surface.", "series": [{"series": "Selective deposition: MeSO₃H [methanesulfonic acid] on each surface", "what_changes": "the surface"}, {"series": "Selective deposition: each inhibitor on amorphous Si₃N₄ with 4.3 NH₂ and 4.3 NH per nm²", "what_changes": "the inhibitor"}], "method": {"slab": "The slab was cut from a glass that learned NEP potentials quenched from the melt, and that r²SCAN+rVV10 relaxed to zero stress. Its lower part is held, and the cut bonds there are capped with H. The learned PET-MAD-S 1.6 annealed both the glass and the slab's top, and r²SCAN+rVV10 then chose among several forms. For this record DFT relaxed all but the 39 held atoms of the slab's 105 (Si₃₁N₄₆H₂₈), in a periodic cell of 10.73 by 10.87 Å at 87° (1.16 nm²) that is 27.5 Å high.", "dft": "Plane-wave PAW DFT, with a cutoff of 540 eV (around which the plane waves fade out), the Γ point alone, Gaussian smearing of 0.01 eV and a dipole correction. Each gas is one molecule in a box, at the same cutoff. Structures were converged on r²SCAN+rVV10's own forces, to 0.03 eV/Å unless a doubt says otherwise, by our optimiser, in which a learned potential only chooses the next point. Each energy is then a single point with a search for lower electronic states, magnetic ones included. The values in HSE06-D3(BJ), optB88-vdW, rev-vdW-DF2 and ωB97M-V are such single points on r²SCAN+rVV10's structures, and not those methods' own minima or saddles.", "search_for_poses": "Poses of the whole molecule were proposed by the learned potential PET-MAD-S 1.6.0 and another learned potential, from 240 starts and by brief heating. DFT relaxed 10 of the lowest. The bound state is the lowest that stayed whole, of those and of the reactions' own starts, and a lower one may exist.", "search_for_reactions": "The sorts of reaction were chosen by rule, from the molecule's groups and the face's sites. Each was searched with the potential PET-MAD (PET-MAD-S 1.6, learned from r²SCAN without spin), with D3(BJ) added, from many docked starts at a few sites of each kind and from the lowest poses, by climbing from half-made bonds and by driving them. A second search with a learned potential proposed further paths. DFT followed the likeliest paths of the likeliest sorts, going by their tops and by how firmly their products are held. A product is its own path's, and a lower one may lie at another site. A saddle has a negative curvature in DFT, and was followed down on both sides. No barrier was searched for between the gas, the bound state and a path's own start, unless its outcome or doubts say so. A lower path, or another reaction altogether, may exist.", "warnings": "The optimiser's points go through the program's interface for dynamics, which can warn of a trajectory's energy whenever the search jumps to an unrelated structure. A real change of electronic state at a given structure shows against its single point, and is then listed as a doubt.", "states": "All of these are r²SCAN+rVV10's, unless a key names another method. An atom's number is its place in the cell, and a bonded neighbour is any atom within about 1.3 times the sum of the covalent radii, which at a saddle can be a mere contact. Energies count from the surface before the step, with any arriving gas far away. An imaginary wavenumber is from DFT's curvature along a direction that the optimiser's model gave, so its size is a lower limit. A slab's gap and edges are those of the whole thin slab at its k-points, surface states and underside included, so they aren't the material's own. Where a molecule has no bound empty level, its LUMO is a state of its box. The dipole is the whole cell's, and is positive where its positive end is on top. Lists of vibrations hold the other atoms still, and so can give a smaller imaginary one. Positions are those of the molecule and the atoms that hold it, with the vacuum along +z."}, "known_errors": ["This method's transition states missed our check against measurements: r²SCAN+rVV10 put 18 of 19, mostly of small molecules on silicon and metals, lower against the gas than experiments do, and was off by 0.38 eV on average (76% of their mean size, or 3.7 decades in a rate at 250 °C), and rev-vdW-DF2 by 0.30 eV (59%). A second check judged r²SCAN+rVV10's mean errors by pass marks that we fixed beforehand. Its measurements are mostly of small molecules, and its desorptions mostly of weakly bound ones, near 200 K. The 55 free-energy barriers to desorption from metals were 22% off, mostly too high, which passes, but is no better than guessing one value for all (rev-vdW-DF2 was 30% off, mostly too low, and misses). Without Au and Ag r²SCAN+rVV10's error is 32%, which would miss. The 31 on bare oxides and graphite were 18% off, which passes (rev-vdW-DF2 was 29% off, and misses). The 20 prefactors of desorption were 1.5 decades off, mostly too high, which only just passes, but is no better than guessing one value for all. The 16 free-energy barriers to a first reaction on metals were 26% off, mostly too low, which misses (rev-vdW-DF2 was 26% off, mostly too low, and misses). The 14 free-energy barriers to a layer's decomposition on metals were 51% off, mostly too high, which misses, and is no better than guessing one value for all (rev-vdW-DF2 was 50% off, and misses). The worst was four times too high, in a perfect layer that left its fragments no free site, and 3 more layers gave no value. The 10 chances that a precursor reacts at a collision were 4.2 decades off, too high in 8, which misses, and is no better than guessing one value for all (rev-vdW-DF2 was 4.0 decades off, too high in 8, and misses). About half of those references are our estimates from the dose that saturates a face, whereas the calculation is for its best site. The 12 chances that H₂ or CH₄ reacts at a collision with a metal were 1.6 decades off, too high in 12, which passes (rev-vdW-DF2 was 1.0 decades off, too high in 10, and passes). The 43 full layers' densities were 27% off, which misses. On metals the outcome was right for 42 of 43 molecules that react on heating, and 18 of 27 that leave whole, which misses. Another 5 of its slowest cases hadn't ended. No rate was checked for a precursor of Mo, Ru or Hf, on a native oxide, or for any precursor on a layer.", "In r²SCAN+rVV10, 39 bound states moved by 0.02 eV on average (1% of the binding), and by 0.2 eV at most. The tops of 34 fastest reactions moved by 0.11 eV (11% of the barrier): four were lower by 0.1 to 0.5 eV, and three were higher, the worst by 0.8 and 1.2 eV. Once a slower reaction's top fell by 0.5 eV, which made it the fastest. Both searches share their potentials and their rules for sites, so they can miss the same path.", "Outside the rates, energies are electronic ones, extrapolated to no smearing, with no zero-point, thermal or entropy terms and no spin–orbit coupling. They hold for this slab and coverage, and the slab's size wasn't varied for this case.", "The face is one ideal slab, without steps, defects or impurities other than any that its description names, and it carries one such molecule in each cell.", "These are calculated steps on ideal slabs, and no forecast of whether or where a film grows, even where the methods agree. A rule that we built on such steps called 22 of 50 published cases of selective deposition rightly (44%), where always saying “no selectivity” gets 25.", "The Si₃N₄ slab isn't in its lowest form. The values here count from the slab as it was prepared, unless they say otherwise."], "doubts": ["This is one patch of 1.2 nm² of one glass, whose sites differ from each other and from other patches'. Its top has tetrahedra that share an edge, which may be unusually reactive.", "Some of these results are doubtful; see the notes after them."], "binding": {"value": {"quantity": "adsorption energy, which is negative where it binds. With its sign turned it's the barrier to desorption, if none lies in the way of adsorption", "eV": {"r²SCAN+rVV10": -1.1, "HSE06-D3(BJ)": -1.17, "optB88-vdW": -1.09, "rev-vdW-DF2": -1.0, "ωB97M-V": -1.03}, "agreement": "The slab's 5 methods with dispersion agree on the sign, and span 0.17 eV, or 15% of r²SCAN+rVV10's value."}, "relaxed_poses_above_the_lowest_in_r²SCAN+rVV10_eV": "0.00 (it reacted), 0.17 (it reacted), 0.32 (it reacted), 0.63 (it reacted), 0.63 (it reacted), 0.63 (it reacted), 0.82, 0.92, 1.27, 1.38. These are the relaxations' own energies, before any search for a lower magnetic state.", "held_by": "1 hydrogen bond between its H and the face's N and 2 hydrogen bonds between its O and the face's H", "shortest_distances_Å": {"its H to the face's N": 1.52, "its O to the face's H": 2.1}, "its_most_stretched_bond": "O–H, by 11%", "states": {"the surface alone": {"bonded_neighbours_Å": {"N70": "Si69 1.74, Si60 1.78, Si71 1.79", "H95": "N94 1.01"}, "bader_charges_e": {"N70": -2.39, "H95": 0.39}, "gap_eV": {"r²SCAN+rVV10": 3.77, "HSE06-D3(BJ)": 4.4}, "band_edges_from_the_vacuum_eV": {"r²SCAN+rVV10": {"highest_filled": -4.53, "lowest_empty": -0.76}, "HSE06-D3(BJ)": {"highest_filled": -5.15, "lowest_empty": -0.75}}, "dipole_e_Å": 0.48}, "the free molecule": {"bonded_neighbours_Å": {"S107": "O108 1.42, O109 1.43, O110 1.61, C106 1.77", "O109": "S107 1.43", "H114": "O110 0.97"}, "bader_charges_e": {"S107": 3.29, "O109": -1.38, "H114": 0.62}, "homo_lumo_gap_eV": {"r²SCAN+rVV10": 7.47, "HSE06-D3(BJ)": 8.05}}, "the bound molecule": {"bonded_neighbours_Å": {"N70": "Si69 1.76, Si60 1.80, Si71 1.83", "H95": "N94 1.01", "S107": "O108 1.43, O109 1.45, O110 1.55, C106 1.77", "O109": "S107 1.45", "H114": "O110 1.07"}, "bader_charges_e": {"N70": -2.33, "H95": 0.45, "S107": 3.36, "O109": -1.41, "H114": 0.62, "sum over the atoms from the gas": -0.13}, "gap_eV": {"r²SCAN+rVV10": 4.06, "HSE06-D3(BJ)": 4.89}, "dipole_e_Å": -0.35}}, "vibrations": {"method": "r²SCAN+rVV10, harmonic, with imaginary wavenumbers written as negative", "moving_atoms": "CH5NO3S", "zero_point_energy_less_the_reactants_eV": -0.0, "wavenumbers_per_cm": [3397, 3156, 3149, 3044, 1947, 1454, 1444, 1434, 1349, 1332, 1220, 1153, 1112, 985, 968, 921, 756, 743, 691, 600, 540, 528, 502, 465, 332, 315, 233, 160, 94, 71, 66, 49, 41]}, "positions_Å": "Si60 4.34 10.70 12.25; Si69 2.13 9.34 12.82; N70 2.92 10.82 13.34; Si71 1.82 12.28 13.23; N94 6.80 13.59 13.90; H95 5.96 13.50 14.46; C106 6.11 10.79 16.15; S107 4.51 11.48 16.41; O108 4.28 11.57 17.82; O109 4.41 12.69 15.62; O110 3.56 10.42 15.82; H111 6.17 9.85 16.70; H112 6.84 11.50 16.51; H113 6.24 10.61 15.08; H114 3.31 10.63 14.80"}, "reactions": [{"sort": "condensation of its O–H with the face's N–H group", "equation": "NH₂* + MeSO₃H → O₃SMe* + NH₃", "reacting_bonds": {"where_the_path's_search_began": "in place of an NH₂ bonded to one Si, with the acid's other oxygen binding", "bonds_to_form": ["H114–N103", "Si71–O108"], "bonds_to_break": ["O110–H114"], "bonds_free_to_break_or_stay": ["Si71–N103"]}, "outcome": "Two saddles were found on the path. At the path's start a proton had already moved. Driven back in DFT, that met no clear barrier.", "values": [{"quantity": "barrier, from the bound molecule to the highest saddle", "eV": {"r²SCAN+rVV10": 0.49, "HSE06-D3(BJ)": 0.53, "optB88-vdW": 0.44, "rev-vdW-DF2": 0.47, "ωB97M-V": 0.38}, "agreement": "The slab's 5 methods with dispersion span 0.15 eV, or 31% of r²SCAN+rVV10's value."}, {"quantity": "energy of the highest saddle, from the reactants apart", "eV": {"r²SCAN+rVV10": -0.61, "HSE06-D3(BJ)": -0.64, "optB88-vdW": -0.65, "rev-vdW-DF2": -0.52, "ωB97M-V": -0.65}, "agreement": "The slab's 5 methods with dispersion agree on the sign, and span 0.13 eV, or 21% of r²SCAN+rVV10's value."}, {"quantity": "largest rise to a saddle on the path itself, between the two states that give it in r²SCAN+rVV10", "definition": "The energy of saddle 2 less that of the path's start. It's the path's largest rise from a minimum to a later saddle.", "eV": {"r²SCAN+rVV10": 0.59, "HSE06-D3(BJ)": 0.68, "optB88-vdW": 0.59, "rev-vdW-DF2": 0.63, "ωB97M-V": 0.48}, "agreement": "The slab's 5 methods with dispersion span 0.20 eV, or 34% of r²SCAN+rVV10's value."}, {"quantity": "reaction energy with all the products on the surface, from the reactants apart", "eV": {"r²SCAN+rVV10": -1.37, "HSE06-D3(BJ)": -1.43, "optB88-vdW": -1.44, "rev-vdW-DF2": -1.28, "ωB97M-V": -1.41}, "agreement": "The slab's 5 methods with dispersion agree on the sign, and span 0.16 eV, or 12% of r²SCAN+rVV10's value."}, {"quantity": "reaction energy with the by-product in the gas, from the reactants apart", "eV": {"r²SCAN+rVV10": -1.02, "HSE06-D3(BJ)": -1.08, "optB88-vdW": -1.06, "rev-vdW-DF2": -0.96, "ωB97M-V": -1.06}, "agreement": "The slab's 5 methods with dispersion agree on the sign, and span 0.12 eV, or 12% of r²SCAN+rVV10's value."}, {"quantity": "desorption energy of the by-product, which includes the surface's relaxation afterwards, with no barrier searched for", "eV": {"r²SCAN+rVV10": 0.35, "HSE06-D3(BJ)": 0.35, "optB88-vdW": 0.38, "rev-vdW-DF2": 0.32, "ωB97M-V": 0.35}, "agreement": "The slab's 5 methods with dispersion agree on the sign, and span 0.06 eV, or 17% of r²SCAN+rVV10's value."}], "notes": ["Where two minima follow each other on the path, the saddle between them wasn't located. They can differ in conformation or in bonding."], "states": [{"state": "the path's start", "is": "a minimum", "energy_eV": -1.2, "lengths_Å": {"H114–N103": 1.02, "Si71–O108": 3.84, "O110–H114": 5.3, "Si71–N103": 1.81}, "bonded_neighbours_Å": {"Si71": "N66 1.71, N70 1.76, N58 1.78, N103 1.81", "N103": "H105 1.02, H114 1.02, H104 1.10, Si71 1.81", "O108": "S107 1.48", "O110": "S107 1.44", "H114": "N103 1.02"}, "bader_charges_e": {"Si71": 3.17, "N103": -1.45, "O108": -1.43, "O110": -1.4, "H114": 0.44, "sum over the atoms from the gas": -0.41}, "gap_eV": {"r²SCAN+rVV10": 4.01, "HSE06-D3(BJ)": 4.83}, "dipole_e_Å": -0.58}, {"state": "saddle 1", "is": "a saddle", "energy_eV": -0.73, "lengths_Å": {"H114–N103": 1.02, "Si71–O108": 2.13, "O110–H114": 4.97, "Si71–N103": 1.87}, "angles_deg": {"O110–H114–N103": 55, "Si71–N103–H114": 110, "N103–Si71–O108": 82}, "imaginary_wavenumber_per_cm": 99, "bonded_neighbours_Å": {"Si71": "N66 1.74, N70 1.76, N103 1.87, N58 1.93, O108 2.13", "N103": "H114 1.02, H105 1.03, H104 1.04, Si71 1.87", "O108": "S107 1.50, Si71 2.13", "O110": "S107 1.44", "H114": "N103 1.02"}, "bader_charges_e": {"Si71": 3.16, "N103": -1.41, "O108": -1.46, "O110": -1.4, "H114": 0.43}, "gap_eV": {"r²SCAN+rVV10": 3.92, "HSE06-D3(BJ)": 4.67}, "dipole_e_Å": -0.27}, {"state": "intermediate 1", "is": "a minimum", "energy_eV": -0.77, "lengths_Å": {"H114–N103": 1.01, "Si71–O108": 1.83, "O110–H114": 5.03, "Si71–N103": 1.93}}, {"state": "intermediate 2", "is": "a minimum", "energy_eV": -0.75, "lengths_Å": {"H114–N103": 1.02, "Si71–O108": 1.8, "O110–H114": 5.06, "Si71–N103": 1.99}}, {"state": "saddle 2", "is": "a saddle", "energy_eV": -0.61, "lengths_Å": {"H114–N103": 1.02, "Si71–O108": 1.71, "O110–H114": 5.25, "Si71–N103": 2.53}, "angles_deg": {"O110–H114–N103": 41, "Si71–N103–H114": 99, "N103–Si71–O108": 74}, "imaginary_wavenumber_per_cm": 128, "bonded_neighbours_Å": {"Si71": "O108 1.71, N66 1.77, N70 1.79, N58 1.80", "N103": "H104 1.02, H114 1.02, H105 1.02", "O108": "S107 1.55, Si71 1.71", "O110": "S107 1.43", "H114": "N103 1.02"}, "bader_charges_e": {"Si71": 3.18, "N103": -1.2, "O108": -1.54, "O110": -1.39, "H114": 0.39}, "gap_eV": {"r²SCAN+rVV10": 3.91, "HSE06-D3(BJ)": 4.67}, "dipole_e_Å": 0.0}, {"state": "the path's end", "is": "a minimum", "energy_eV": -1.37, "lengths_Å": {"H114–N103": 1.01, "Si71–O108": 1.68, "O110–H114": 4.61, "Si71–N103": 4.29}, "bonded_neighbours_Å": {"Si71": "O108 1.68, N66 1.72, N70 1.76, N58 1.78", "N103": "H104 1.01, H114 1.01, H105 1.02", "O108": "S107 1.58, Si71 1.68", "O110": "S107 1.44", "H114": "N103 1.01"}, "bader_charges_e": {"Si71": 3.21, "N103": -1.09, "O108": -1.52, "O110": -1.4, "H114": 0.36}, "gap_eV": {"r²SCAN+rVV10": 3.93, "HSE06-D3(BJ)": 4.7}, "dipole_e_Å": -0.1}, {"state": "the surface after the step", "is": "a minimum", "lengths_Å": {"Si71–O108": 1.69}, "bonded_neighbours_Å": {"Si71": "O108 1.69, N66 1.72, N70 1.77, N58 1.77", "O108": "S107 1.57, Si71 1.69", "O110": "S107 1.44"}, "bader_charges_e": {"Si71": 3.21, "O108": -1.51, "O110": -1.4}, "gap_eV": {"r²SCAN+rVV10": 3.95, "HSE06-D3(BJ)": 4.69}, "band_edges_from_the_vacuum_eV": {"r²SCAN+rVV10": {"highest_filled": -5.2, "lowest_empty": -1.25}, "HSE06-D3(BJ)": {"highest_filled": -5.83, "lowest_empty": -1.15}}, "dipole_e_Å": 0.06}, {"state": "the leaving gas", "is": "a molecule of NH₃", "lengths_Å": {"H114–N103": 1.01}, "bonded_neighbours_Å": {"N103": "H105 1.01, H104 1.01, H114 1.01", "H114": "N103 1.01"}, "bader_charges_e": {"N103": -1.05, "H114": 0.35}, "homo_lumo_gap_eV": {"r²SCAN+rVV10": 6.23, "HSE06-D3(BJ)": 6.76}}], "vibrations_at_its_top": {"method": "r²SCAN+rVV10, harmonic, with imaginary wavenumbers written as negative", "moving_atoms": "CH7N2O3SSi", "zero_point_energy_less_the_reactants_eV": 0.08, "wavenumbers_per_cm": [3534, 3533, 3478, 3342, 3168, 3162, 3055, 1695, 1630, 1440, 1436, 1351, 1341, 1180, 1140, 1038, 993, 974, 955, 791, 787, 684, 659, 618, 605, 561, 532, 522, 478, 461, 444, 420, 361, 331, 302, 289, 224, 210, 202, 194, 137, 69, 56, 34, -100]}, "positions_Å": {"saddle 2": "N58 -0.28 1.40 12.27; N66 2.16 2.64 12.49; N70 2.30 -0.04 13.38; Si71 1.21 1.37 13.29; N103 -0.50 0.21 14.76; H104 -0.68 0.67 15.64; H105 -0.35 -0.80 14.89; C106 2.30 0.76 16.57; S107 1.37 2.23 16.28; O108 1.16 2.26 14.75; O109 0.10 2.12 16.94; O110 2.20 3.36 16.60; H111 3.23 0.82 16.02; H112 1.72 -0.10 16.23; H113 2.48 0.72 17.64; H114 -1.31 0.31 14.16", "the surface after the step": "N58 -0.24 1.35 12.27; N66 2.22 2.69 12.56; N70 2.34 -0.02 13.31; Si71 1.29 1.38 13.17; C106 1.90 0.34 16.64; S107 1.65 1.98 16.03; O108 0.78 1.71 14.74; O109 0.82 2.70 16.94; O110 2.93 2.53 15.64; H111 2.45 -0.21 15.88; H112 0.92 -0.10 16.82; H113 2.46 0.43 17.56"}}, {"sort": "a reaction in which its O–H bond parts", "equation": "MeSO₃H → CH₃SO₃* + H*", "reacting_bonds": {"where_the_path's_search_began": "as in a pose that reacted while it was relaxed", "bonds_to_form": ["H114–N72"], "bonds_to_break": ["O110–H114"]}, "outcome": "No barrier was found along this path. DFT followed it downhill to the reacted state. It starts 0.29 eV below the reactants apart, with the gas's nearest atom 2.8 Å from one of the surface's.", "values": [{"quantity": "reaction energy with all the products on the surface, from the reactants apart", "eV": {"r²SCAN+rVV10": -1.86, "HSE06-D3(BJ)": -1.98, "optB88-vdW": -1.88, "rev-vdW-DF2": -1.77, "ωB97M-V": -1.83}, "agreement": "The slab's 5 methods with dispersion agree on the sign, and span 0.21 eV, or 11% of r²SCAN+rVV10's value."}], "states": [{"state": "the path's end", "is": "a minimum", "energy_eV": -1.86, "lengths_Å": {"H114–N72": 1.05, "O110–H114": 1.71}, "bonded_neighbours_Å": {"N72": "H90 1.02, H114 1.05, Si69 1.86, Si59 1.86", "O110": "S107 1.47", "H114": "N72 1.05"}, "bader_charges_e": {"N72": -1.74, "O110": -1.43, "H114": 0.52, "sum over the atoms from the gas": -0.34}, "gap_eV": {"r²SCAN+rVV10": 4.07, "HSE06-D3(BJ)": 4.91}, "dipole_e_Å": 0.02}]}, {"sort": "scission of its O–H bond", "equation": "MeSO₃H → O₃SMe* + H*, by O–H scission, opening one of the face's Si–N bonds", "reacting_bonds": {"where_the_path's_search_began": "with the molecule's H brought to an NH bonded to two Si, and its O to a Si atom bonded to four N and one Si, across the bond between those", "bonds_to_form": ["H114–N72", "O110–Si69"], "bonds_to_break": ["O110–H114", "N72–Si69"]}, "outcome": "One saddle was found on the path.", "doubts": ["Some of these results are doubtful; see the notes after them."], "values": [{"quantity": "energy of the highest saddle, from the reactants apart", "eV": {"HSE06-D3(BJ)": -1.21, "optB88-vdW": -1.29, "rev-vdW-DF2": -1.11, "ωB97M-V": -1.25}}, {"quantity": "largest rise to a saddle on the path itself", "definition": "The energy of the saddle less that of the path's start.", "eV": {"r²SCAN+rVV10": 0.39, "HSE06-D3(BJ)": 0.42, "optB88-vdW": 0.36, "rev-vdW-DF2": 0.38, "ωB97M-V": 0.41}, "agreement": "The slab's 5 methods with dispersion span 0.06 eV, or 15% of r²SCAN+rVV10's value."}, {"quantity": "reaction energy with all the products on the surface, from the reactants apart", "eV": {"r²SCAN+rVV10": -1.36, "HSE06-D3(BJ)": -1.33, "optB88-vdW": -1.38, "rev-vdW-DF2": -1.2, "ωB97M-V": -1.38}, "agreement": "The slab's 5 methods with dispersion agree on the sign, and span 0.18 eV, or 13% of r²SCAN+rVV10's value."}], "states": [{"state": "the saddle", "is": "a saddle", "lengths_Å": {"H114–N72": 1.01, "O110–Si69": 1.76, "O110–H114": 2.83, "N72–Si69": 2.63}, "angles_deg": {"O110–H114–N72": 69, "Si69–N72–H114": 107, "H114–O110–Si69": 81, "N72–Si69–O110": 71}, "imaginary_wavenumber_per_cm": 118, "bonded_neighbours_Å": {"Si69": "N50 1.74, N70 1.76, N57 1.77, O110 1.76", "N72": "H114 1.01, H90 1.02, Si59 1.72", "O110": "S107 1.54, Si69 1.76", "H114": "N72 1.01"}, "bader_charges_e": {"Si69": 3.18, "N72": -1.58, "O110": -1.52, "H114": 0.38, "sum over the atoms from the gas": -0.52}, "gap_eV": {"r²SCAN+rVV10": 3.88, "HSE06-D3(BJ)": 4.52}, "dipole_e_Å": 0.37}, {"state": "the path's end", "is": "a minimum", "energy_eV": -1.36, "lengths_Å": {"H114–N72": 1.01, "O110–Si69": 1.73, "O110–H114": 2.86, "N72–Si69": 3.29}, "bonded_neighbours_Å": {"Si69": "N50 1.71, N70 1.74, N57 1.76, O110 1.73", "N72": "H114 1.01, H90 1.01, Si59 1.71", "O110": "S107 1.55, Si69 1.73", "H114": "N72 1.01"}, "bader_charges_e": {"Si69": 3.21, "N72": -1.57, "O110": -1.52, "H114": 0.37, "sum over the atoms from the gas": -0.53}, "gap_eV": {"r²SCAN+rVV10": 3.96, "HSE06-D3(BJ)": 4.62}, "dipole_e_Å": 0.33}], "notes_on_the_results": {"doubts": ["At the path's start O110–H114 parted already. No saddle was located for that, and one may lie higher."]}}], "rates": {"about": "Rates are by transition-state theory, from each named method's energies on r²SCAN+rVV10's structures, with a value for each temperature. The spread is the range of the methods' logarithms. rev-vdW-DF2 and optB88-vdW are close kin, so their agreement shows little. Gases are ideal, with their translation, rigid rotation, symmetry number and spin. Calculated vibrations are r²SCAN+rVV10's harmonic ones, of the whole molecule and of the surface's light atoms that it engages. A small imaginary one counts as real, and any under 50 cm⁻¹ is raised to that. Estimated vibrations come from a rule of ours, which turns a gas's rigid motions into soft vibrations and is fitted to calculated ones, so their prefactors are only typical ones. On 919 calculated states, most of them outside that fit, it misses the free energy's thermal part by 12% on average (about 13-fold in a rate at 280 °C), and by far more with bulky ligands, so it's shifted to match a like calculated state where there is one. Every site is taken to cover 0.2 nm², to match the calculated one, to ignore its neighbours and to trap each molecule that strikes it while it's empty. Desorption follows from that by detailed balance. “At once” marks a constant over kT/h, about 10¹³ s⁻¹, where this theory fails and no spread is given. A reaction's rate is how fast an unreacted site is converted for good, if that were its only reaction. A product can fall back until its by-product leaves, or until a further step uses it up, which is assumed to take a second. Only the time that a site spends unreacted is counted, so a rate can exceed that step's. A reaction with no barrier, whose product lies below the bound molecule, is taken straight from the gas, with no wait as that molecule, so its rate is an upper limit. The rate includes the wait for a molecule, so it can't exceed the collisions, and methods that all reach that limit may still differ on the barrier. Tunnelling, other conformers and a weakly bound molecule's free gliding are left out, so the spread isn't the whole error. These are single steps on an ideal face, and not rates of growth.", "celsius": [150, 250, 350, 450], "gas_pressure_Pa": 10, "log10_collisions_with_a_site_per_second": [4.4, 4.4, 4.3, 4.3], "the_whole_molecule": {"vibrations": "calculated", "entropy_of_adsorption_J_per_mol_K_at_250_C_and_1_bar": -179, "desorption": {"log10_prefactor_per_second_at_250_C": 17.5, "log10_rate_constant_per_second": {"r²SCAN+rVV10": [4.9, 7.3, 9.0, 10.1], "rev-vdW-DF2": [6.1, 8.3, 9.8, 10.8], "optB88-vdW": [5.0, 7.4, 9.0, 10.1], "HSE06-D3(BJ)": [4.1, 6.7, 8.4, 9.6], "ωB97M-V": [5.7, 8.0, 9.5, 10.6], "spread": [2.0, 1.6, 1.4, 1.2]}}, "log10_share_of_sites_taken_if_it_did_not_react": {"r²SCAN+rVV10": [-0.6, -3.0, -4.6, -5.8], "rev-vdW-DF2": [-1.7, -4.0, -5.5, -6.5], "optB88-vdW": [-0.7, -3.0, -4.7, -5.8], "HSE06-D3(BJ)": [-0.2, -2.3, -4.1, -5.3], "ωB97M-V": [-1.3, -3.6, -5.2, -6.3], "spread": [1.5, 1.7, 1.4, 1.2]}}, "reactions": [{"equation": "NH₂* + MeSO₃H → O₃SMe* + NH₃", "vibrations": "calculated", "over_its_transition_state_from_the_bound_molecule": {"log10_prefactor_per_second_at_250_C": 12.3, "log10_rate_constant_per_second": {"r²SCAN+rVV10": [5.4, 6.7, 7.6, 8.2], "rev-vdW-DF2": [5.5, 6.8, 7.7, 8.3], "optB88-vdW": [5.9, 7.1, 7.9, 8.5], "HSE06-D3(BJ)": [4.9, 6.3, 7.3, 8.0], "ωB97M-V": [6.6, 7.7, 8.4, 9.0], "spread": [1.7, 1.4, 1.1, 1.0]}}, "log10_reverse_rate_constant_per_second": {"r²SCAN+rVV10": [3.1, 4.3, 5.1], "rev-vdW-DF2": [3.1, 4.3, 5.1], "optB88-vdW": [1.0, 2.8, 4.1, 4.9], "HSE06-D3(BJ)": [0.9, 2.7, 4.0, 4.9], "ωB97M-V": [3.1, 4.3, 5.1]}, "desorption_of_its_by_product": {"log10_prefactor_per_second_at_250_C": 14.5, "log10_rate_constant_per_second": {"r²SCAN+rVV10": [11.7, 12.3], "rev-vdW-DF2": [12.0, 12.5, 13.0], "optB88-vdW": [11.3, 12.0, 12.4], "HSE06-D3(BJ)": [11.6, 12.2], "ωB97M-V": [11.7, 12.3, 12.9]}}, "log10_chance_that_a_colliding_molecule_reacts_before_it_leaves": {"r²SCAN+rVV10": [-0.1, -0.7, -1.4, -1.9], "rev-vdW-DF2": [-0.7, -2.1, -2.5], "optB88-vdW": [0.0, -0.5, -1.1, -1.6], "HSE06-D3(BJ)": [-0.1, -0.5, -1.2, -1.7], "ωB97M-V": [0.0, -0.5, -1.1, -1.6]}, "log10_rate_per_site_per_second_if_it_were_the_only_reaction": {"r²SCAN+rVV10": [4.3, 3.6, 3.0, 2.4], "rev-vdW-DF2": [3.7, 2.9, 2.2, 1.8], "optB88-vdW": [4.4, 3.9, 3.2, 2.7], "HSE06-D3(BJ)": [4.3, 3.8, 3.2, 2.6], "ωB97M-V": [4.4, 3.9, 3.2, 2.7], "spread": [0.7, 1.0, 1.0, 0.9]}}, {"equation": "MeSO₃H → CH₃SO₃* + H*", "note": "No barrier was found on the path to its product. By r²SCAN+rVV10 at 250 °C its product mostly falls back, so its rate rests on the assumed further step, and would be higher if that is quicker.", "vibrations": "calculated", "log10_rate_of_first_reaching_its_product_per_site_per_second": {"r²SCAN+rVV10": [4.4, 4.4, 4.3, 4.3], "rev-vdW-DF2": [4.4, 4.4, 4.3, 4.3], "optB88-vdW": [4.4, 4.4, 4.3, 4.3], "HSE06-D3(BJ)": [4.4, 4.4, 4.3, 4.3], "ωB97M-V": [4.4, 4.4, 4.3, 4.3], "spread": [0.0, 0.0, 0.0, 0.0]}, "log10_rate_per_site_per_second_if_it_were_the_only_reaction": {"r²SCAN+rVV10": [4.4, 3.3, 0.6, -1.4], "rev-vdW-DF2": [4.4, 2.5, -0.1, -2.0], "optB88-vdW": [4.4, 3.5, 0.8, -1.2], "HSE06-D3(BJ)": [4.4, 4.1, 1.6, -0.5], "ωB97M-V": [4.4, 3.1, 0.4]}}, {"equation": "MeSO₃H → O₃SMe* + H*, by O–H scission, opening one of the face's Si–N bonds", "note": "By r²SCAN+rVV10 at 150 °C its product mostly falls back, so its rate rests on the assumed further step, and would be higher if that is quicker.", "vibrations": "calculated and estimated", "over_its_transition_state_from_the_bound_molecule": {"log10_prefactor_per_second_at_250_C": 12.3, "log10_rate_constant_per_second": {"rev-vdW-DF2": [12.5, 12.5, 12.4], "optB88-vdW": ["at once", "at once", "at once", 13.0], "HSE06-D3(BJ)": [11.7, 11.8, 11.9, 11.9], "ωB97M-V": ["at once", "at once", "at once", 13.2]}}, "log10_rate_per_site_per_second_if_it_were_the_only_reaction": {"rev-vdW-DF2": [-0.5, -3.0, -4.7, -6.0], "optB88-vdW": [1.6, -1.2, -3.2, -4.7], "HSE06-D3(BJ)": [0.6, -1.7, -3.6, -5.0], "ωB97M-V": [1.6, -3.3, -4.7]}}]}, "notes_on_the_results": {"doubts": ["One of its paths starts from a minimum at about -1.6 eV in r²SCAN+rVV10, which lies below the bound molecule but wasn't counted as whole. A molecule that settles there is held more firmly, and may face higher barriers, than is given."]}, "run_times": ["placing of the adsorbate's starts, by geometry alone: 3 s on 4 vCPUs (Intel Xeon).", "relaxations with a learned potential, and not DFT, 2 runs (114 atoms): 5 to 53 s each on one shared H100.", "anneals by molecular dynamics, and relaxations with a learned potential, and not DFT, 4 runs (110 to 114 atoms): 16 to 53 s each on one shared H100.", "search for poses with the learned potential PET-MAD-S 1.6.0 and D3 (114 atoms): 2,165 s on 16 vCPUs (AMD EPYC).", "r²SCAN+rVV10 relaxation, with the learned potential PET-MAD choosing the steps, 17 runs (105 to 114 atoms): 30 to 121 s each on 16 vCPUs (AMD EPYC, Intel Xeon).", "r²SCAN+rVV10 single point, with a search for lower electronic states, 19 runs (105 to 114 atoms): 39 to 86 s each on 16 vCPUs (AMD EPYC, Intel Xeon).", "r²SCAN+rVV10 relaxation of a molecule in the DFT code, with the learned potential PET-MAD choosing the steps, 2 runs (4 to 9 atoms): 20 to 26 s each on 8 vCPUs (AMD EPYC).", "r²SCAN+rVV10 single point of a molecule in the DFT code, with a search for lower electronic states, 2 runs (4 to 9 atoms): 21 to 30 s each on 8 vCPUs (AMD EPYC).", "search for the step's paths with the learned potential PET-MAD and D3(BJ), 2 runs (114 atoms): 5,912 to 7,592 s each on 16 vCPUs (AMD EPYC).", "first guesses at the step's saddles with the learned potential PET-MAD and D3(BJ), 2 runs (114 atoms): 473 to 562 s each on 16 vCPUs (AMD EPYC).", "searches for saddles and their ends with a learned potential, and not DFT, 6 runs (114 atoms): 35 to 352 s each on one shared H100.", "turning groups about their bonds, with no energies, 2 runs: 2 s each on 4 vCPUs (Intel Xeon).", "checks of the proposed structures with the learned potential PET-MAD and D3(BJ), 2 runs (114 atoms): 141 to 174 s each on 8 vCPUs (Intel Xeon).", "r²SCAN+rVV10 search for saddles and their ends in the DFT code, with the learned potential PET-MAD choosing the steps, 7 runs (114 atoms): 167 to 5,075 s each on 16 vCPUs (AMD EPYC, Intel Xeon).", "rev-vdW-DF2 single point of a molecule in the DFT code, with a search for lower electronic states, 2 runs (4 to 9 atoms): 20 to 22 s each on 8 vCPUs (AMD EPYC).", "optB88-vdW single point of a molecule in the DFT code, with a search for lower electronic states, 2 runs (4 to 9 atoms): 17 to 22 s each on 8 vCPUs (AMD EPYC).", "HSE06-D3(BJ) single point of a molecule in the DFT code, with a search for lower electronic states, 2 runs (4 to 9 atoms): 22 to 26 s each on 8 vCPUs (AMD EPYC).", "ωB97M-V single point of a molecule in the DFT code, with a search for lower electronic states, 2 runs (4 to 9 atoms): 59 to 60 s each on 8 vCPUs (AMD EPYC).", "rev-vdW-DF2 single point, with a search for lower electronic states, 3 runs (105 to 114 atoms): 23 to 46 s each on 16 vCPUs (AMD EPYC).", "optB88-vdW single point, with a search for lower electronic states, 3 runs (105 to 114 atoms): 31 to 49 s each on 16 vCPUs (AMD EPYC).", "HSE06-D3(BJ) single point, with a search for lower electronic states, 3 runs (105 to 114 atoms): 14 to 20 s each on one H200.", "ωB97M-V single point, with a search for lower electronic states, 3 runs (105 to 114 atoms): 26 to 36 s each on one H200.", "rev-vdW-DF2 single points on 3 structures in the DFT code, with a search for lower electronic states (114 atoms): 145 s on 16 vCPUs (AMD EPYC).", "optB88-vdW single points on 3 structures in the DFT code, with a search for lower electronic states (114 atoms): 138 s on 16 vCPUs (Intel Xeon).", "HSE06-D3(BJ) single points on 3 structures in the DFT code, with a search for lower electronic states (114 atoms): 45 s on one H200.", "ωB97M-V single points on 3 structures in the DFT code, with a search for lower electronic states (114 atoms): 67 s on one H200.", "rev-vdW-DF2 single points on 5 structures in the DFT code, with a search for lower electronic states (114 atoms): 259 s on 16 vCPUs (AMD EPYC).", "optB88-vdW single points on 5 structures in the DFT code, with a search for lower electronic states (114 atoms): 266 s on 16 vCPUs (AMD EPYC).", "HSE06-D3(BJ) single points on 5 structures in the DFT code, with a search for lower electronic states (114 atoms): 81 s on one H200.", "ωB97M-V single points on 5 structures in the DFT code, with a search for lower electronic states (114 atoms): 153 s on one H200.", "r²SCAN+rVV10 force constants by finite differences in the DFT code, 11 runs (105 to 114 atoms): 101 to 1,451 s each on 16 vCPUs (AMD EPYC, Intel Xeon).", "r²SCAN+rVV10 force constants by finite differences in the DFT code, 2 runs (4 to 9 atoms): 177 to 201 s each on 8 vCPUs (AMD EPYC, Intel Xeon)."]}